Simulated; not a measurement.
{"formula": "Sc2ZrRu", "space_group": "Immm", "property": "optical response and colour of a metal", "method": {"name": "r²SCAN", "program": "dft", "known_error": "In our tests on 21 metals, its reflectance near 633 nm missed the measured one by 4 percentage points in the median, but by 19 to 28 in copper, TiN and AuAl₂, and in an earlier test by 38 in VN."}, "notes": ["The spectrum is that of independent particles, without local fields or spin–orbit coupling. The free electrons' damping isn't calculated, but taken as 0.1 eV. The transitions between bands are smeared by 0.1 eV, and their lifetimes, which would smooth peaks and dips, are left out.", "A reflectance is a flat surface's at normal incidence, and the colour is that of its mirror reflection in daylight. They and ε are means over polarisations. The film is free-standing and has that mean ε, and the sunlight is AM1.5G. The sphere is far smaller than the wavelength, and a value for a range is a mean over photon energy.", "The lowest plasmon is taken as the first energy at which ε₁ rises through zero with an ε₂ under 2, or under 5 if that zero is sharp. The strongest peak of energy loss can lie far higher. Over 8 eV ε₁ often grazes zero, so the plasmon can be many eV wide, and another zero could have counted. Its energy hasn't been tested against measurement."], "structure": {"cell": {"a": 3.309, "b": 4.812, "c": 10.069}, "sites": [["Sc", "4i", 0, 0, 0.2903], ["Zr", "2b", 0, 0.5, 0.5], ["Ru", "2d", 0.5, 0, 0.5]], "relaxed_in": "r²SCAN", "starting_structure": "a calculated one from the Alexandria database"}, "values": {"unscreened_plasma_energy_of_free_electrons_eV": 3.99, "least_unscreened_plasma_energy_over_polarisations_eV": 3.55, "polarisation_of_plasmon_and_onset": "along b", "lowest_plasmon_eV": 9.09, "interband_onset_eV": null, "reflectance_percent": {"450 nm": 49, "550 nm": 51, "633 nm": 54, "650 nm": 53}, "permittivity_at_633_nm": {"ε1": 2.5, "ε2": 23}, "interband_ε2": {"0.5 eV": 32, "0.75 eV": 24, "1 eV": 29, "1.25 eV": 25, "1.5 eV": 24, "2 eV": 22, "3 eV": 15, "5 eV": 9.1}, "colour_CIELAB": {"L*": 77, "a*": 0, "b*": 3, "C*": 3}, "sunlight_absorbed_by_an_opaque_piece_percent": 46, "daylight_through_a_10_nm_film_percent": 23, "width_of_hyperbolic_range_eV": 0.0, "absorption_of_a_small_sphere_in_water_um2_per_um3": {"400 to 700 nm": 14, "700 to 1350 nm": 5.1}, "mean_interband_ε2_from_800_to_2500_nm": 26}, "ground_state": {"method": "r²SCAN", "program": "dft", "energy_above_hull_meV_per_atom": 32, "magnetic_order": "none"}, "notes_on_the_results": {"notes": ["The free electrons' plasma energy is 3.99 eV (4.2 along a, 4.2 along b and 3.6 along c). The plasmon is given for light polarised along b, where the crystal conducts best. That polarisation's ε₁ first rises through zero at 0.74 eV, but with an ε₂ of 23 that is too damped to count as a plasmon. The lowest zero that is sharp, or has little loss, is the plasmon at 9.09 eV.", "For light polarised along b, the ε₂ of the transitions between bands is already over 1 at 0.3 eV, the lowest energy that is looked at, so no onset is given. A clear window, in which it stays under 1 just above the plasmon, is looked for only where the plasmon lies under 5 eV.", "At 633 nm, depending on the polarisation, it reflects 51% along a, 59% along b and 52% along c, a contrast of 8 points.", "The absorption of a small sphere of it in water has no strong, clear peak between 0.5 and 5 eV, but rises to 57 μm² per μm³ by 5 eV. The sphere's plasmon needs ε₁ near −3.5 and a small ε₂.", "From 1.99 eV to 3.29 eV, ε₁ is negative for one polarisation and positive for another, and that is the widest of several such stretches. But to count as hyperbolic it has to be larger in size than ε₂ in both, and no such range is 0.05 eV wide. Within that stretch it comes nearest at 2.56 eV, where ε is 1.4 + 16i along a, −1.7 + 17i along b and 2.0 + 19i along c."]}, "run_times": {"this_property": ["r²SCAN single point with independent-particle optics (4 atoms, 960 k-points, 480-point k-mesh for the optics, 70 bands, k·p interpolation between the k-points): 44 s on 4 vCPUs (Intel Xeon)."]}}